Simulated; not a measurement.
{"step": "AlH(CH3)2* → Al(CH3)2* + H*", "covered_by": "(Cp)*, 6 in the cell, or 3.0 a nm²", "abbreviations": {"Cp": "cyclopentadienyl, C5H5"}, "face": "Al₃Sc(111)", "about": "Part of a network of reactions for the thermal atomic layer deposition of Al3Sc on itself. The slab was cut from the crystal at rev-vdW-DF2's lattice (a = 4.094 Å), and is 7.3 Å thick, with its lowest 50% of atoms held and Al and Sc outermost. In rev-vdW-DF2 it had the lowest surface energy of 9 endings of 5 low-index faces that aren't polar, each in its smallest cell, at chemical potentials midway between those of the film's equilibria with its two neighbouring solids. In rev-vdW-DF2's tests of this slab with Cl, CO and an adatom, a finer k-mesh than the energies' moved an energy of adsorption by up to 0.03 eV (2.3%), a wider cell (where the site was the same) by 0.04 eV (2.8%), and more held layers by 0.11 eV (7.6%), where the percentages are of those energies' mean size.", "method": "Plane-wave PAW DFT in our DFT code. rev-vdW-DF2 made the structures and vibrations, from starts that learned potentials proposed, and r²SCAN+rVV10, optB88-vdW and RPBE are single points on those structures. optB88-vdW is close kin to rev-vdW-DF2, so their agreement shows little. RPBE has no dispersion, so it binds large fragments too weakly, to the slab and to each other. A star marks what is adsorbed. Energies are electronic, with no zero-point energy unless they say so. PET-MAD ran with D3 dispersion. The slab is Al84Sc28, with its lowest 56 atoms held, in a cell of 2.03 nm² by 25 Å, with a dipole correction. Its k-mesh is 2×2 shifted for structures and 2×2 shifted for energies, which are extrapolated from a Gaussian smearing of 0.2 eV. Each energy had a search for lower electronic states. rev-vdW-DF2's also tested for a magnet, and the other methods have spin only where it found one. In a bond or a structure the slab's atoms are marked (s) and the layer's (l), and z is from the slab's highest atom under the layer alone. Atoms count as bonded within 1.22 times the sum of their covalent radii plus 0.1 Å, and hollows of different stacking aren't told apart. Wavenumbers are with the slab held still, so by the reduced mass the stretch of a bond to one of its atoms is too low, by up to about half where that atom is much the lighter. The layer is held still too, so the stretch of a heavy atom's bond to one of its light atoms can be several times too low. The layer's copies are spectators, and whatever the equation names is added to them. Every structure has that same count, which stay whole on the slab but are arranged anew, and its energy is taken against the layer alone, as its own search arranged it, which needn't be the lowest way. What is added can squeeze the spectators into the rest of a small cell, which can cost more than on a wide face at this coverage. Only a metal atom that is added, bare or in a complex, may bond to spectators, and not if one of its ligands is their like. Any other bond to one counts as another species, and so as another step. Whether such a layer would form, or last at a process's temperature, isn't tested here. Each reactant and product is at its lowest found, in a cell of its own with the whole layer. But AlH(CH3)2* was sought by landing the free molecule, so a lower form may lie behind a barrier. A path may pass through such a form, and the values still count from the given one.", "the_layer_alone_in_rev-vdW-DF2": {"copies_by_their_bonds": {"C to 1 Sc (×5)": 6}, "it_rebuilds_the_face": "It moves atoms of the slab by up to about 1.3 Å."}, "search": "The learned potential PET-MAD began 18 scans and 40 guesses with the bonds half made, tried tops in 64 further arrangements of the spectators, and refined the lowest. DFT tried 4 of its lowest paths, and a lower one may exist. Moves between sites, of the spectators too, are taken to be faster than the step.", "known_errors": ["Against 15 barriers of small molecules on Ru, Rh, Ir and NiAl, derived from measurements (three are those of functionals that match molecular beams, one of them RPBE), the mean absolute error was 0.41 eV (46% of the mean size) in rev-vdW-DF2, 0.50 (55%) in r²SCAN+rVV10, 0.35 (39%) in optB88-vdW and 0.16 (18%) in RPBE. On average rev-vdW-DF2 put the 7 from the gas 0.56 eV (77%) too low, the 5 splittings on the surface 0.29 eV (31%) too low and the 3 recombinations 0.28 eV (22%) too high. In rev-vdW-DF2, 29 differences between them of over 0.2 eV (0.87 on average) were 58% off, and 86% had the right sign. So rev-vdW-DF2 missed our pass mark (0.2 eV and 25%, with differences under 50% off and 85% right in sign). RPBE met it. Trends between faces are barely tested. No measured case had a halogen, a precursor or a large ligand, or was on Mo or a silicide.", "In all 26 whole reactions that were checked against tabulated enthalpies (of metal halides, carbonyls and RuO₄), all four methods put the way from the gaseous precursor to the film too far uphill, by a mean 1.6 to 1.9 eV a molecule (47% to 57% of the mean size). Their spread doesn't show this error, and how it's shared among the steps is unknown.", "That check is of clean faces. Among spectators only two values were checked, water's binding among O on Ru and CO's barrier to burning among O on Rh (with 0.44 of a layer, against the measured 0.5), and the mean absolute error was 0.18 eV (20% of the mean size) in rev-vdW-DF2, 0.33 (37%) in r²SCAN+rVV10, 0.18 (21%) in optB88-vdW and 0.27 (30%) in RPBE. These are too few for a pass.", "A lower arrangement may exist. A fragment that is no step's reactant has seldom had such a start.", "Of 161 random states and tops on covered faces, a search twice as long from another seed found one lower by over 0.1 eV for 29 (18%), by 1.12 eV at most, and only a higher one for 25. It found one for 1 of the 2 that had none.", "In 14 random cases with no spin in the narrower cells, VASP's r²SCAN+rVV10 gave the saddles' heights over their two ends within 0.008 eV of this program's on average (1.0% of their mean size), and 0.04 eV at worst."], "outcome": "The top is a saddle that was converged on DFT's forces, with a negative curvature along its mode. DFT relaxations from its two sides gave the structures before and after it. Those could stop at 0.05 eV/Å, so either may be a shelf and no true minimum.", "top_above_the_reactants_eV": {"covered": {"rev-vdW-DF2": 0.08, "r²SCAN+rVV10": 0.03, "optB88-vdW": 0.18, "RPBE": 0.18, "range": "0.15 eV, 128% of their mean size (0.15 eV without RPBE)"}, "clean": {"rev-vdW-DF2": 0.0, "r²SCAN+rVV10": 0.0, "optB88-vdW": 0.01, "RPBE": 0.0}}, "top_above_the_free_molecule_eV": {"covered": {"rev-vdW-DF2": -1.2, "r²SCAN+rVV10": -1.35, "optB88-vdW": -1.24, "RPBE": -0.12, "range": "1.23 eV, 126% of their mean size (0.15 eV without RPBE)", "signs": "agree"}, "clean": {"rev-vdW-DF2": -1.62, "r²SCAN+rVV10": -1.81, "optB88-vdW": -1.59, "RPBE": -0.89}}, "top_above_the_products_eV": {"covered": {"rev-vdW-DF2": 0.33, "r²SCAN+rVV10": 0.35, "optB88-vdW": 0.33, "RPBE": 0.32, "range": "0.03 eV, 9% of their mean size (0.02 eV without RPBE)"}, "clean": {"rev-vdW-DF2": 0.3, "r²SCAN+rVV10": 0.33, "optB88-vdW": 0.31, "RPBE": 0.31}}, "reaction_energy_eV": {"covered": {"rev-vdW-DF2": -0.25, "r²SCAN+rVV10": -0.32, "optB88-vdW": -0.16, "RPBE": -0.14, "range": "0.18 eV, 83% of their mean size (0.16 eV without RPBE)", "signs": "agree"}, "clean": {"rev-vdW-DF2": -0.3, "r²SCAN+rVV10": -0.33, "optB88-vdW": -0.31, "RPBE": -0.32}}, "rise_of_the_top_from_the_clean_face_eV": {"rev-vdW-DF2": 0.42, "r²SCAN+rVV10": 0.46, "optB88-vdW": 0.34, "RPBE": 0.77, "range": "0.43 eV, 86% of their mean size (0.12 eV without RPBE)", "signs": "agree"}, "entrance": "PET-MAD pressed the molecule through the layer onto the slab and lifted it off in several ways, and DFT relaxed only the highest point of the lowest one or two, with the height of its centre held and springs that keep its bonds from stretching far, which can raise it. A point whose layer then moved by over 0.8 Å is passed over, so the easiest way in may be lower. It lay 4.8 Å from the slab, and at -0.46 eV against the free molecule in rev-vdW-DF2. So no clear barrier over the gas was seen, but the potential may hide one further in. The layer moved by up to 0.6 Å in that relaxation, so a point further in may lie higher.", "rates": {"about": "By transition-state theory, at kT/h over the highest in free energy of the top and the two sides, with no tunnelling, diffusion or count of equivalent paths. Where two fragments meet, a constant is per site, and is to be multiplied by both coverages. The adsorbate's atoms vibrate harmonically on a rigid slab, with imaginary modes and those under 50 cm⁻¹ raised to that, which understates the entropy of what is loosely bound. They leave out the layer's own vibrations and the entropy of its arrangements.", "°C": [200, 300, 400], "forward": {"rev-vdW-DF2_zero_point_change_to_the_top_eV": -0.07, "rev-vdW-DF2_prefactor_over_the_top_at_300_°C_per_s": "2.8e+12", "log10_rate_constant_per_s": {"rev-vdW-DF2": [12.3, 12.4, 12.4], "r²SCAN+rVV10": [12.8, 12.8, 12.8], "optB88-vdW": [11.3, 11.5, 11.7], "RPBE": [11.2, 11.5, 11.7], "range": [1.6, 1.3, 1.1], "range_without_RPBE": [1.5, 1.3, 1.1]}}, "backward": {"rev-vdW-DF2_zero_point_change_to_the_top_eV": -0.04, "rev-vdW-DF2_prefactor_over_the_top_at_300_°C_per_s": "1.1e+13", "log10_rate_constant_per_s": {"rev-vdW-DF2": [9.9, 10.5, 10.9], "r²SCAN+rVV10": [9.6, 10.2, 10.7], "optB88-vdW": [9.8, 10.4, 10.9], "RPBE": [9.9, 10.5, 10.9], "range": [0.3, 0.3, 0.2], "range_without_RPBE": [0.3, 0.3, 0.2]}}, "from_the_gas": {"about": "Of an ideal gas that is trapped at every collision, and then either leaves or takes this step, on 15 sites a nm². It assumes a free way to where the path begins, which may be a ready hole in the layer, so the real chance may be orders of magnitude lower.", "collisions_per_site_and_s_at_10_Pa": [11000.0, 9600.0, 8900.0], "log10_chance_per_collision_if_the_way_in_is_free": {"rev-vdW-DF2": [0.0, 0.0, 0.0], "r²SCAN+rVV10": [0.0, 0.0, 0.0], "optB88-vdW": [0.0, 0.0, 0.0], "RPBE": [-4.7, -4.8, -4.9], "range": [4.7, 4.8, 4.9], "range_without_RPBE": [0.0, 0.0, 0.0]}}}, "in_rev-vdW-DF2": {"apart": {"AlH(CH3)2*": "Al to 1 Al and 1 Sc; H to 1 Sc", "Al(CH3)2*": "Al to 2 Al and 1 Sc; C to 1 Sc", "H*": "H to 2 Al and 1 Sc"}, "along_the_path": {"before": {"eV_against_the_top_on_the_structures_mesh": -0.03, "parting_Al1–H10_Å": 1.89, "bonded": "Al to 2 Al and 1 Sc; C to 1 Sc; H to 1 Al and 1 Sc"}, "top": {"eV_against_the_top_on_the_structures_mesh": 0.0, "parting_Al1–H10_Å": 2.22, "bonded": "Al to 2 Al and 1 Sc; C to 1 Sc; H to 1 Al and 1 Sc"}, "after": {"eV_against_the_top_on_the_structures_mesh": -0.01, "parting_Al1–H10_Å": 2.57, "bonded": "Al to 2 Al and 1 Sc; C to 1 Sc; H to 1 Al and 1 Sc"}}, "at_the_top": {"bonds_to_the_slab_Å": {"Al1–Al(s)": [2.69, 3.02], "Al1–Sc(s)": [2.75], "C6–Sc(s)": [2.72], "H10–Al(s)": [1.94], "H10–Sc(s)": [2.06]}, "own_bonds_Å": {"Al1–C2": 1.98, "Al1–C6": 2.02}, "bader_charge_e": -0.99, "bader_charges_e": {"Al1": 1.36, "C2": -0.7, "C6": -0.74}, "work_function_eV": {"the_layer_alone": 4.02, "with_it": 4.02}, "wavenumbers_cm-1": "278i 94 115 128 146 169 181 213 239 265 529 579 593 625 640 709 876 1032 1179 1200 1351 1392 1400 1412 2832 2926 2929 2974 2988 3065", "to_the_nearest_spectators_Å": ["H5–H(l) 2.08", "H7–H(l) 2.55", "H7–H(l) 2.62"], "structure_Å": "Al1 0.00 0.00 1.05; C2 -0.47 0.78 2.81; H3 0.33 0.47 3.50; H4 -1.40 0.32 3.18; H5 -0.58 1.86 2.89; C6 0.57 -1.88 1.53; H7 0.77 -2.73 0.85; H8 1.50 -1.73 2.11; H9 -0.21 -2.23 2.22; H10 -1.46 -1.16 -0.15; Sc(s) 0.28 -1.60 -1.16; Al(s) 0.92 1.28 -1.13; Al(s) -1.89 0.35 -1.28; H(l) -2.14 2.60 1.73; H(l) 2.96 -3.85 1.55; H(l) 1.05 -5.29 1.32"}}, "notes": ["Some of the clean face's values are from a cell of another width."], "doubts": ["Some of these results are doubtful; see the notes after them."], "notes_on_the_results": {"doubts": ["AlH(CH3)2*, with the layer, moves an atom of the slab by about 1.39 Å, so it doesn't simply lie on the face as that was cut.", "In rev-vdW-DF2 1 of 6 starts of AlH(CH3)2* on the clean face didn't stay as they were. The lowest of those became Al(CH3)2* + H*, 0.02 eV below the given state, which may be short-lived.", "Al(CH3)2*, with the layer, moves an atom of the slab by about 1.31 Å, so it doesn't simply lie on the face as that was cut.", "H*, with the layer, moves an atom of the slab by about 1.32 Å, so it doesn't simply lie on the face as that was cut.", "The top, with the layer, moves an atom of the slab by about 1.33 Å, so it doesn't simply lie on the face as that was cut."]}, "run_times": ["a search for a fragment's layers with the learned potential PET-MAD (192 atoms): 4,096 s on 16 vCPUs (AMD EPYC).", "anneals by molecular dynamics, and relaxations with a learned potential, and not DFT (172 atoms): 144 s on one shared H100.", "relaxations with a learned potential, and not DFT (172 atoms): 4 s on one shared H100.", "rev-vdW-DF2 relaxation of a slab in our DFT code, 5 runs (172 atoms): 127 to 476 s each on 16 vCPUs (AMD EPYC).", "rev-vdW-DF2 single point on a slab in our DFT code, with a search for lower electronic states, 3 runs (172 to 182 atoms): 57 to 213 s each on 16 vCPUs (AMD EPYC, Intel Xeon).", "a search for a fragment's poses with the learned potential PET-MAD (122 atoms): 1,360 s on 16 vCPUs (AMD EPYC).", "a search for a step's saddles with the learned potential PET-MAD, 2 runs (122 to 182 atoms): 1,742 to 2,370 s each on 16 vCPUs (AMD EPYC, Intel Xeon).", "a search for a fragment's poses among spectators with the learned potential PET-MAD (182 atoms): 3,232 s on 16 vCPUs (Intel Xeon).", "rev-vdW-DF2 search for a saddle and its ends in our DFT code, with the learned potential PET-MAD choosing the steps (182 atoms): 2,289 s on 16 vCPUs (Intel Xeon).", "r²SCAN+rVV10 single point on a slab in our DFT code, with a search for lower electronic states, 2 runs (172 to 182 atoms): 101 to 217 s each on 16 vCPUs (AMD EPYC, Intel Xeon).", "optB88-vdW single point on a slab in our DFT code, with a search for lower electronic states, 2 runs (172 to 182 atoms): 51 to 57 s each on 16 vCPUs (AMD EPYC).", "RPBE single point on a slab in our DFT code, with a search for lower electronic states, 2 runs (172 to 182 atoms): 38 to 45 s each on 16 vCPUs (AMD EPYC).", "rev-vdW-DF2 force constants of an adsorbate by finite differences in our DFT code, 2 runs (182 atoms): 1,270 to 2,116 s each on 16 vCPUs (Intel Xeon)."]}